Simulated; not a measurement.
{"fragment": "CH3", "formula": "CH3", "covered_by": "chd*, 3 in the cell, or 1.9 a nm²", "abbreviations": {"chd": "1,3-cyclohexadiene, C6H8"}, "face": "RuAl(100)", "about": "Part of a network of reactions for the thermal atomic layer deposition of RuAl on itself. The slab was cut from the crystal at rev-vdW-DF2's lattice (a = 2.993 Å), and is 8.8 Å thick, with its lowest 57% of atoms held and Al outermost. In rev-vdW-DF2 it had the lowest surface energy of 8 endings of 5 low-index faces that aren't polar, each in its smallest cell, at chemical potentials midway between those of the film's equilibria with its two neighbouring solids. In rev-vdW-DF2's tests of this slab with Cl, CO and an adatom, a finer k-mesh than the energies' moved an energy of adsorption by up to 0.02 eV (0.9%), a wider cell (where the site was the same) by 0.02 eV (0.9%), and more held layers by 0.02 eV (1.2%), where the percentages are of those energies' mean size.", "method": "Plane-wave PAW DFT in our DFT code. rev-vdW-DF2 made the structures and vibrations, from starts that learned potentials proposed, and r²SCAN+rVV10, optB88-vdW and RPBE are single points on those structures. optB88-vdW is close kin to rev-vdW-DF2, so their agreement shows little. RPBE has no dispersion, so it binds large fragments too weakly, to the slab and to each other. A star marks what is adsorbed. Energies are electronic, with no zero-point energy unless they say so. PET-MAD ran with D3 dispersion. The slab is Al72Ru54, with its lowest 72 atoms held, in a cell of 1.61 nm² by 25 Å, with a dipole correction. Its k-mesh is 2×2 shifted for structures and 3×3 for energies, which are extrapolated from a Gaussian smearing of 0.2 eV. Each energy had a search for lower electronic states. rev-vdW-DF2's also tested for a magnet, and the other methods have spin only where it found one. In a bond or a structure the slab's atoms are marked (s) and the layer's (l), and z is from the slab's highest atom under the layer alone. Atoms count as bonded within 1.22 times the sum of their covalent radii plus 0.1 Å, and hollows of different stacking aren't told apart. Wavenumbers are with the slab held still, so by the reduced mass the stretch of a bond to one of its atoms is too low, by up to about half where that atom is much the lighter. The layer is held still too, so the stretch of a heavy atom's bond to one of its light atoms can be several times too low. The layer's copies are spectators, and whatever the equation names is added to them. Every structure has that same count, which stay whole on the slab but are arranged anew, and its energy is taken against the layer alone, as its own search arranged it, which needn't be the lowest way. What is added can squeeze the spectators into the rest of a small cell, which can cost more than on a wide face at this coverage. Only a metal atom that is added, bare or in a complex, may bond to spectators, and not if one of its ligands is their like. Any other bond to one counts as another species, and so as another step. Whether such a layer would form, or last at a process's temperature, isn't tested here.", "the_layer_alone_in_rev-vdW-DF2": {"copies_by_their_bonds": {"C to 1 Al (×4)": 2, "C to 1 Al (×3)": 1}}, "known_errors": ["Against 9 binding energies of H, O and small molecules on Ru, Rh and Ir, derived from measurements, the mean absolute error was 0.33 eV (29% of the mean size) in rev-vdW-DF2, 0.49 (43%) in r²SCAN+rVV10, 0.33 (29%) in optB88-vdW and 0.29 (25%) in RPBE. In rev-vdW-DF2, all of them were too strong. RPBE's error is mostly that of NH₃ and two alkanes, which it binds too weakly or not at all. In rev-vdW-DF2, 7 differences between them of over 0.2 eV (0.61 on average) were 25% off, and 100% had the right sign. So rev-vdW-DF2 missed our pass mark (0.2 eV and 25%, with differences under 50% off and 85% right in sign). Trends between faces are barely tested. No measured case had a halogen, a precursor or a large ligand, or was on Mo or a compound.", "That check is of clean faces. Among spectators only two values were checked, water's binding among O on Ru and CO's barrier to burning among O on Rh (with 0.44 of a layer, against the measured 0.5), and the mean absolute error was 0.18 eV (20% of the mean size) in rev-vdW-DF2, 0.33 (37%) in r²SCAN+rVV10, 0.18 (21%) in optB88-vdW and 0.27 (30%) in RPBE. These are too few for a pass.", "A lower arrangement may exist. A fragment that is no step's reactant has seldom had such a start.", "Of 161 random states and tops on covered faces, a search twice as long from another seed found one lower by over 0.1 eV for 29 (18%), by 1.12 eV at most, and only a higher one for 25. It found one for 1 of the 2 that had none.", "In 14 random cases with no spin in the narrower cells, VASP's r²SCAN+rVV10 gave the saddles' heights over their two ends within 0.008 eV of this program's on average (1.0% of their mean size), and 0.04 eV at worst."], "search": "The learned potential PET-MAD relaxed 68 starts, and then 32 changes to the lowest. Some were set aside, as a spectator broke up (10 starts); it bonded to a spectator (6 starts). Another learned potential relaxed the lowest again. DFT relaxed 4 of the proposed structures.", "reaction": "CH3(g) → CH3*", "its_energy_eV": {"covered": {"rev-vdW-DF2": -2.38, "r²SCAN+rVV10": -2.16, "optB88-vdW": -2.43, "RPBE": -1.97, "range": "0.46 eV, 21% of their mean size (0.27 eV without RPBE)", "signs": "agree"}, "clean": {"rev-vdW-DF2": -2.35, "r²SCAN+rVV10": -2.12, "optB88-vdW": -2.38, "RPBE": -2.03}}, "rise_from_the_clean_face_eV": {"rev-vdW-DF2": -0.03, "r²SCAN+rVV10": -0.04, "optB88-vdW": -0.04, "RPBE": 0.06, "range": "0.10 eV, of values near zero (0.01 eV without RPBE)", "signs": "differ, but only by RPBE's"}, "in_rev-vdW-DF2": {"bonded": "C to 1 Al", "bonded_on_the_clean_face": "C to 1 Al", "bonds_to_the_slab_Å": {"C1–Al(s)": [2.01]}, "own_bonds_Å": {"C1–H2": 1.1, "C1–H3": 1.1, "C1–H4": 1.1}, "bader_charge_e": -0.79, "bader_charges_e": {"C1": -0.68, "H2": -0.03, "H3": -0.04, "H4": -0.04}, "work_function_eV": {"the_layer_alone": 3.58, "with_it": 3.73}, "to_the_nearest_spectators_Å": ["H2–H(l) 2.50", "H4–H(l) 3.06", "H4–H(l) 4.12"], "structure_Å": "C1 0.00 0.00 2.06; H2 0.99 -0.17 2.52; H3 -0.39 0.94 2.48; H4 -0.66 -0.81 2.41; Al(s) 0.08 0.04 0.05; H(l) 2.34 1.93 2.54; H(l) -3.71 -1.02 2.24; H(l) -3.48 -3.82 2.45"}, "notes": ["Some of the clean face's values are from a cell of another width."], "run_times": ["a search for a fragment's layers with the learned potential PET-MAD (252 atoms): 9,763 s on 16 vCPUs (AMD EPYC).", "anneals by molecular dynamics, and relaxations with a learned potential, and not DFT (168 atoms): 52 s on one shared H100.", "relaxations with a learned potential, and not DFT, 2 runs (168 to 172 atoms): 2 to 3 s each on one shared H100.", "rev-vdW-DF2 relaxation of a slab in our DFT code, 8 runs (168 to 172 atoms): 227 to 565 s each on 16 vCPUs (AMD EPYC, Intel Xeon).", "rev-vdW-DF2 single point on a slab in our DFT code, with a search for lower electronic states, 4 runs (168 to 172 atoms): 141 to 770 s each on 16 vCPUs (AMD EPYC, Intel Xeon).", "a search for a fragment's poses with the learned potential PET-MAD (130 atoms): 152 s on 16 vCPUs (AMD EPYC).", "a search for a fragment's poses among spectators with the learned potential PET-MAD (172 atoms): 503 s on 16 vCPUs (Intel Xeon).", "r²SCAN+rVV10 single point on a slab in our DFT code, with a search for lower electronic states, 2 runs (168 to 172 atoms): 221 to 354 s each on 16 vCPUs (AMD EPYC, Intel Xeon).", "optB88-vdW single point on a slab in our DFT code, with a search for lower electronic states, 2 runs (168 to 172 atoms): 194 to 227 s each on 16 vCPUs (Intel Xeon).", "RPBE single point on a slab in our DFT code, with a search for lower electronic states, 2 runs (168 to 172 atoms): 90 to 138 s each on 16 vCPUs (Intel Xeon).", "rev-vdW-DF2 force constants of an adsorbate by finite differences in our DFT code (172 atoms): 583 s on 16 vCPUs (AMD EPYC)."]}